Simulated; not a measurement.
{"formula": "La8RhAu5", "space_group": "I-4", "property": "plasma frequency and Fermi velocity", "method": {"name": "r²SCAN", "program": "The DFT code and BoltzTraP2 26.3.1", "known_error": "In our tests on 28 metals, its plasma frequencies missed the measured ones by 13% in the median and were mostly too high, most of all in the magnets Fe and FeSn, at 1.7 and 2.6 times the measured."}, "notes": ["BoltzTraP2 interpolated the bands from 1437 irreducible k-points. The sums over the Fermi surface are at 300 K, without spin–orbit coupling. The plasma frequency is Drude's, unscreened. All electrons are taken to have one mean free path λ, which isn't calculated. Correlations that make electrons heavier are left out."], "values": {"plasma_frequency_eV": 1.66, "rms_fermi_velocity_1e5_m_per_s": 1.57, "resistivity_times_mean_free_path_1e-16_ohm_m2": 30.3, "lowest_plasma_frequency_eV": 1.56, "highest_plasma_frequency_eV": 1.71, "resistivity_times_mean_free_path_along_best_axis_1e-16_ohm_m2": 29.2, "resistivity_times_mean_free_path_along_worst_axis_1e-16_ohm_m2": 32.8}, "structure": {"cell": {"a": 9.202, "c": 9.573}, "sites": [["La", "8g", 0.0585, 0.1827, 0.3097], ["La", "8g", 0.0632, 0.2923, 0.9434], ["Rh", "2a", 0, 0, 0], ["Au", "2c", 0, 0.5, 0.25], ["Au", "8g", 0.1171, 0.2539, 0.6225]], "relaxed_in": "r²SCAN", "starting_structure": "a calculated one from the Alexandria database"}, "ground_state": {"method": "r²SCAN", "program": "dft", "energy_above_hull_meV_per_atom": 56, "magnetic_order": "none"}, "notes_on_the_results": {"notes": ["The plasma frequency is 1.71 eV in the ab plane and 1.56 along c, with a root mean square of 1.66. On their own k-mesh, these sums have 1.24 states per eV and atom at the Fermi level.", "The resistivity times λ is 29.2 × 10⁻¹⁶ Ω m² in the ab plane and 32.8 along c, with a harmonic mean of 30.3."]}, "run_times": {"this_property": ["r²SCAN single point with band energies, 10 runs (14 atoms, 108 k-points): from 21 s (bands at 32 k-points) to 2.5 min (bands at 320 k-points) on 16 vCPUs, summing to 17 min.", "BoltzTraP2, band interpolation and Boltzmann transport, 5 runs (14 atoms, 11 bands): from 3 s (32 irreducible k-points) to 19 s (1,437 irreducible k-points) on 4 vCPUs (AMD EPYC), summing to 34 s.", "Together these used 4.5 vCPU-hours."]}}